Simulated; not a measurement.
{"formula": "CaGaO(BO3)", "space_group": "Ccc2", "property": "point defect", "of": {"defect": "interstitial O"}, "method": {"name": "HSE06 supercell at one k-point, with the atoms held where r²SCAN left them after a search in PBEsol, and corrected for its size", "program": "VASP 6.6.1, with our DFT code for the band gap and the permittivities, and pydefect 0.10.1 for the correction"}, "notes": ["Charges from +2 to −2 were calculated, in a supercell of 84 atoms whose images lie 10.2 Å apart. There, at one mean-value k-point, away from Γ, VASP relaxed 16 defect structures with PBEsol, and then, with r²SCAN, the best at each charge that the defect held. A relaxation stops, often at its first step in the second functional, once it is predicted to gain under 4 meV more in the first or 8 meV in the second, and that gain is counted. One that runs out of steps may have up to 50 meV left. The size correction (after Kumagai and Oba) uses a static permittivity of 5.7 to 8.0 by axis.", "Each charge's spin was chosen at a k-point that splits degenerate levels, and in PBEsol unless another came close there, so a higher one may be the true one. Only its likeliest places were calculated, so a lower one may have been missed. Only the nearest neighbours are listed, so longer bonds may be left out.", "The remaining notes are on the crystal's structure and ground state.", "The gap in r²SCAN is typically 20 to 30% too narrow, by our tests."], "caution": "Some of these results are doubtful; see the notes after them.", "values": {"host_band_gap_eV": 5.86, "stable_charges": [1, 0, -2], "further_charges_may_be_stable": true, "transition_levels": [{"charges": "+1/0", "above_valence_band_eV": 1.64, "below_conduction_band_eV": 4.21}, {"charges": "0/-2", "above_valence_band_eV": 3.26, "below_conduction_band_eV": 2.6}]}, "structure": {"cell": {"a": 8.302, "b": 15.485, "c": 5.846}, "sites": [["Ca", "8d", 0.1421, 0.0909, 0], ["Ga", "8d", 0.0178, 0.2941, 0.2731], ["B", "8d", 0.24, 0.3917, 0.5401], ["O", "8d", 0.0368, 0.2288, 0.0182], ["O", "8d", 0.129, 0.0569, 0.5735], ["O", "8d", 0.1528, 0.3701, 0.7333], ["O", "8d", 0.1971, 0.3641, 0.3229]], "relaxed_in": "r²SCAN", "starting_structure": "a measured one from the Crystallography Open Database"}, "ground_state": {"method": "r²SCAN", "program": "our DFT code", "energy_above_hull_meV_per_atom": 10, "magnetic_order": "none"}, "notes_on_the_results": {"notes": ["VASP then ran HSE06 on five of the defect's structures and on the perfect cell, with the atoms held. Those are the states that were stable in r²SCAN or might become so, and the hybrid hasn't tested any other charge. The valence-band top is the perfect cell's highest level, moved by r²SCAN's step from its k-point to the true top, and the gap of 5.9 eV is HSE06's by our DFT code.", "As the Fermi level rises through the gap, the defect's charge goes from +1 to 0, then −2. (+1/0) lies 1.64 eV above the valence-band top and 4.21 eV below the conduction-band bottom. (0/−2) lies 3.26 eV above the valence-band top and 2.60 eV below the conduction-band bottom. It takes more than one electron at once, but there the charge −1 lies 0.06 eV higher, so near that a negative U isn't shown.", "Counting from the valence-band top, the study from r²SCAN's energies, in the same gap, has (+1/0) at 1.57 eV; (0/−1) at 2.97 eV; (−1/−2) at 3.19 eV.", "At a charge of −2, it has 1 B at 1.48 Å and 2 Ga at 2.03 to 2.09 Å, and one O atom has moved 1.0 Å away from it. At a charge of 0, it has 1 B at 1.42 Å and 1 O at 1.49 Å, and one O atom has moved 0.9 Å off its site. At a charge of +1, with one unpaired electron and 96% of the atoms' spin on two O, it has 1 O at 1.34 Å, and one Ga atom has moved 1.0 Å away from it.", "At a charge of +1, HSE06 leaves a force of 1.1 eV/Å, net of any in the perfect cell, on an atom, so that state might gain up to some tenths of an eV by relaxing.", "HSE06 often makes so wide a gap too narrow, by a few tenths of an eV or, in the widest, by over 2 eV, so levels may lie further from one edge or both than is given, and one just inside the true gap may be missed."], "on_the_method": {"known_error": "This sort of defect wasn't checked systematically, but donors' levels deeper than 0.1 eV were 0.3 eV from measured ones on average, and anion vacancies' 0.5 eV."}}, "run_times": {"this_property": ["Our DFT code, r²SCAN single point (28 atoms, 24 k-points): 9 s on 4 vCPUs (Intel Xeon 6975P-C).", "Our DFT code, HSE06 single point with band energies (28 atoms, 24 k-points, bands at 1 k-point): 1.7 min on 16 vCPUs (AMD EPYC).", "Our DFT code, r²SCAN single point with band energies (28 atoms, 48 k-points, bands at 4 k-points): 30 s on 4 vCPUs (AMD EPYC).", "Our DFT code, r²SCAN DFPT Γ-point phonons, permittivity and Born charges with their ground state (28 atoms, 24 k-points, further k-points of its own for the field's response): 82 s on 16 vCPUs (AMD EPYC).", "pydefect, finite-size charge corrections, 20 runs: 2 to 3 s each on 4 vCPUs, summing to 47 s.", "Its runs, timed or not, include those on the perfect crystal, and the semilocal search for the defect's structures."]}}